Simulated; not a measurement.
{"formula": "Sc5In3", "space_group": "Cmmm", "property": "relaxed structure and formation energy", "method": {"name": "r²SCAN", "program": "dft", "known_error": "On alloys and other crystals with few anions or none in our tests, it missed measured formation enthalpies by 0.05 eV per atom and volumes by 1.5% on average. Its competing phases and elements may have used any of our builds. Put on one zero, their energies agreed within 0.13 meV per atom in nine of ten, but about one magnetic run in fifty ended in another state."}, "notes": ["The hull is built from a list of measured and predicted phases of these elements, in the same method. Most of those were relaxed by a learned potential and then loosely by DFT, which in a few left the potential's cell as it was.", "In our tests the cohesive energies of 22 transition metals missed by 0.4 eV per atom on average, and a compound carries its elements' errors in proportion.", "The states at the Fermi level are averaged over about 0.1 eV.", "A label such as Sc1 counts that element's sites, in the structure's order.", "The formation energy is relative to hcp Sc (ferromagnetic in r²SCAN, unlike the real metal; the moments lower that metal by about 40 meV per Sc atom) and tetragonal In.", "r²SCAN can give a metal moments that are too large, or that the real one lacks, and can choose the wrong order."], "caution": "Some of these results are doubtful; see the notes after them.", "values": {"formation_energy_eV_per_atom": -0.438, "energy_above_hull_meV_per_atom": 59, "cohesive_energy_eV_per_atom": 3.85, "band_gap_eV": 0.0, "states_at_fermi_level_per_eV_per_atom": 0.63, "unenhanced_sommerfeld_coefficient_mJ_per_K2_per_mol_of_atoms": 1.49, "density_g_per_cm3": 5.14, "volume_Å3_per_atom": 22.98, "magnetic_order": "antiferromagnetic", "kind_of_order_is_decided_in_this_method": true, "net_moment_μB_per_formula_unit": 0.0, "dimensions_of_bonding": 3, "is_polar": false, "nearest_neighbours_Å": {"Sc–In": 2.99, "Sc–Sc": 3.12}, "neighbours": {"Sc1": "8 Sc (4 at 3.12 and 4 at 3.19 Å) and 6 In (4 at 3.40 and 2 at 3.55 Å)", "Sc2": "6 In (4 at 3.10 and 2 at 3.12 Å) and 8 Sc (2 at 3.12, 2 at 3.55 and 4 at 3.60 Å)", "Sc3": "6 In (2 at 2.99, 2 at 3.00 and 2 at 3.28 Å) and 7 Sc (2 at 3.19, 1 at 3.22 and 4 at 3.60 Å)", "In1": "10 Sc (4 at 3.00, 4 at 3.12 and 2 at 3.55 Å)", "In2": "10 Sc at 2.99 to 3.40 Å and 2 In at 3.60 Å"}, "lowest_mixture_of_other_formulas": [{"formula": "Sc2In", "space_group": "P6_3/mmc", "share_of_atoms": 0.75, "formation_energy_eV_per_atom": -0.477, "structure_is_from": "the Materials Project"}, {"formula": "ScIn", "space_group": "P4/mmm", "share_of_atoms": 0.25, "formation_energy_eV_per_atom": -0.556, "structure_is_from": "the Materials Project"}], "energy_above_that_mixture_meV_per_atom": 59}, "structure": {"cell": {"a": 7.102, "b": 10.248, "c": 5.051}, "sites": [["Sc", "2a", 0, 0, 0], ["Sc", "4e", 0.25, 0.25, 0], ["Sc", "4h", 0.2732, 0, 0.5], ["In", "2b", 0.5, 0, 0], ["In", "4j", 0, 0.2215, 0.5]], "relaxed_in": "r²SCAN", "before_relaxation": {"source": "a calculated one from the Alexandria database", "space_group": "Cmmm", "cell": {"a": 8.389, "b": 9.411, "c": 4.673}, "sites": [["Sc", "2a", 0, 0, 0], ["Sc", "4e", 0.25, 0.25, 0], ["Sc", "4h", 0.2658, 0, 0.5], ["In", "2b", 0.5, 0, 0], ["In", "4j", 0, 0.2278, 0.5]]}}, "notes_on_the_results": {"notes": ["DFT reaches this structure both by itself and after a learned potential has taken the relaxation's first steps. No distortion of lower symmetry was looked for, except any that an order of spins or orbitals brings, so the crystal may be unstable against one.", "The crystal's relaxation moved far from the starting structure.", "Another structure of this formula, one built by analogy with a form of Sc₅Ga₃, in space group P6_3/mcm, lies 18 meV per atom below the crystal. That structure has a formation energy of −0.456 eV per atom and 23.9 Å³ per atom, and is listed with 16 atoms in its primitive cell. On its own mesh of k-points, that structure's gap is zero in r²SCAN."]}, "run_times": {"relaxation_and_ground_state": ["The learned potential PET-MAD, first guess at the structure, which DFT may not use (8 atoms): 20 s on 4 vCPUs (AMD EPYC).", "r²SCAN single point, 16 runs (8 atoms): from 15 s (54 k-points, spin-polarised) to 63 s (240 k-points, spin-polarised, light settings) on 4 vCPUs (Intel Xeon), summing to 9.3 min.", "r²SCAN single point, 18 runs (spin-polarised): from 15 s (16 atoms, 120 k-points, light settings) to 72 s (16 atoms, 144 k-points, light settings) on 16 vCPUs (Intel Xeon), summing to 9.5 min.", "r²SCAN relaxation, 4 runs (spin-polarised): from 10 s (8 atoms, 90 k-points, 2 steps) to 32 s (8 atoms, 200 k-points, 7 steps) on 16 vCPUs (Intel Xeon), summing to 87 s.", "r²SCAN single point with band energies (16 atoms, 256 k-points, bands at 133 k-points, spin-polarised): 58 s on 16 vCPUs (Intel Xeon).", "Together these used 3.8 vCPU-hours."]}}